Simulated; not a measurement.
{"material": "amorphous La₀.₈Ti₀.₂O₁.₆ on GaN", "family": "amorphous insulators on GaN and silicon carbide", "design": {"channel": "GaN", "host": "La", "guest": "Ti", "share": 0.2, "nitrogen": 0}, "what": "one periodic stack of amorphous La₀.₈Ti₀.₂O₁.₆ and GaN(0001), with two interfaces", "formula": "Ga120La32Ti8H18N120O73", "method": "Quenched from the melt with the learned potential PET-MAD, and partly relaxed in r²SCAN with the channel's inner planes held. The barriers use this stack's line-up, HSE06 edges for the channel, and dielectric-dependent PBE0 edges for the vibrating glass. The channel is two mirrored halves, whose backs are capped with hydrogen and face each other across a gap.", "check_against_measurements": {"summary": "Barriers for holes were compared with 18 photoemission values from three groups, mostly of simple oxides on GaN. A change of insulator within one group's values was 0.63 eV off, against 1.03 eV for predicting no change, but among the metal oxides alone it was hardly better than predicting no change. Barriers for electrons failed the same check (1.6 eV off, no better than no change), and oxynitrides, the interface's own dipole and the other properties are unchecked.", "properties": {"barrier for holes": {"bar": "missed, with an error in a change of 0.63 eV, where 0.5 was allowed and predicting no change gives 1.03", "least_change_taken_as_resolved": "0.65 eV"}}, "failed": {"barrier for electrons": "an error in a change of 1.63 eV, against a bar of 0.50 and 1.60 for predicting no change"}}, "known_limit": "Against 12 measured cases on GaN and SiC, ten of this method's conduction edges were within about 0.8 eV, as often high as low. MgO's was about 3 eV too low, and that of an oxide of Al and Ti 1.5 eV too high. So a change in the barrier for electrons between insulators was no better than predicting none.", "caveats": ["By our own rule, a cell is partly crystallised if its cations' strongest Bragg peak is over half a perfect crystal's. Glassy ones have 0.15 to 0.4 of it, and some lie between.", "The hybrid's gaps of these glasses can miss those of real films by about 2 eV either way. Silica's is 9.9 eV against a measured 8.9 (Afanas'ev and Stesmans, 2000), and MgO's barriers on GaN are 2.3 eV for holes and 0.1 for electrons, against a measured 1.2 and 2.8 (Supardan and colleagues, 2019)."], "against_photoemission": "This very pair wasn't compared. In the check's La₂O₃ on GaN, the barrier for holes is 0.97 eV below one group's measured value. This design may miss by another amount.", "quench_ps": 13.8, "partly_crystallised": false, "strongest_bragg_peak_of_the_cations": 0.309, "barriers_ev": {"electrons": 1.6, "holes": 0.702}, "r2scan_gap_at_one_k_point_ev": 2.293, "largest_force_left_ev_angstrom": 0.365, "structure_from_learned_potential": {"lattice_angstrom": [[9.567, 5.524, 0.0], [-9.567, 5.524, 0.0], [0.0, 0.0, 47.903]], "sites_fractional": [["Ga", 0.0097, 0.4961, 0.5858], ["Ga", 0.1629, 0.8243, 0.5857], ["Ga", 0.0023, 0.9986, 0.5872], ["Ga", 0.169, 0.3285, 0.587], ["Ga", 0.3416, 0.6663, 0.5871], ["Ga", 0.3291, 0.1559, 0.5861], ["Ga", 0.502, 0.4947, 0.5869], ["Ga", 0.6716, 0.8323, 0.586], ["Ga", 0.4961, 0.9957, 0.585], ["Ga", 0.6705, 0.331, 0.574], ["Ga", 0.8341, 0.6622, 0.5859], ["Ga", 0.829, 0.1604, 0.587], ["N", 0.1722, 0.6631, 0.5725], ["N", 0.3286, 0.9917, 0.5718], ["N", 0.1687, 0.1629, 0.5725], ["N", 0.336, 0.4956, 0.5729], ["N", 0.5058, 0.8348, 0.5723], ["N", 0.4987, 0.3257, 0.5719], ["N", 0.6677, 0.6615, 0.573], ["N", 0.8375, 0.0003, 0.5725], ["N", 0.6644, 0.1604, 0.5711], ["N", 0.8404, 0.4987, 0.5721], ["N", 0.9986, 0.8289, 0.5728], ["N", 0.9991, 0.3263, 0.5731], ["Ga", 0.1685, 0.6669, 0.5317], ["Ga", 0.3324, 0.9989, 0.5314], ["Ga", 0.1662, 0.1661, 0.5319], ["Ga", 0.3331, 0.4995, 0.5322], ["Ga", 0.5006, 0.8328, 0.5317], ["Ga", 0.496, 0.3325, 0.5304], ["Ga", 0.6665, 0.6662, 0.5319], ["Ga", 0.8344, 1.0, 0.532], ["Ga", 0.6665, 0.1621, 0.5299], ["Ga", 0.8379, 0.5038, 0.5302], ["Ga", 0.0005, 0.834, 0.5319], ["Ga", 0.0002, 0.3319, 0.5321], ["N", 0.0, 0.5, 0.5181], ["N", 0.1667, 0.8333, 0.5181], ["N", 0.0, 0.0, 0.5181], ["N", 0.1667, 0.3333, 0.5181], ["N", 0.3333, 0.6667, 0.5181], ["N", 0.3333, 0.1667, 0.5181], ["N", 0.5, 0.5, 0.5181], ["N", 0.6667, 0.8333, 0.5181], ["N", 0.5, 0.0, 0.5181], ["N", 0.6667, 0.3333, 0.5181], ["N", 0.8333, 0.6667, 0.5181], ["N", 0.8333, 0.1667, 0.5181], ["Ga", 0.0, 0.5, 0.4773], ["Ga", 0.1667, 0.8333, 0.4773], ["Ga", 0.0, 0.0, 0.4773], ["Ga", 0.1667, 0.3333, 0.4773], ["Ga", 0.3333, 0.6667, 0.4773], ["Ga", 0.3333, 0.1667, 0.4773], ["Ga", 0.5, 0.5, 0.4773], ["Ga", 0.6667, 0.8333, 0.4773], ["Ga", 0.5, 0.0, 0.4773], ["Ga", 0.6667, 0.3333, 0.4773], ["Ga", 0.8333, 0.6667, 0.4773], ["Ga", 0.8333, 0.1667, 0.4773], ["N", 0.1667, 0.6667, 0.4639], ["N", 0.3333, 1.0, 0.4639], ["N", 0.1667, 0.1667, 0.4639], ["N", 0.3333, 0.5, 0.4639], ["N", 0.5, 0.8333, 0.4639], ["N", 0.5, 0.3333, 0.4639], ["N", 0.6667, 0.6667, 0.4639], ["N", 0.8333, 1.0, 0.4639], ["N", 0.6667, 0.1667, 0.4639], ["N", 0.8333, 0.5, 0.4639], ["N", 0.0, 0.8333, 0.4639], ["N", 1.0, 0.3333, 0.4639], ["Ga", 0.1667, 0.6667, 0.4231], ["Ga", 0.3333, 1.0, 0.4231], ["Ga", 0.1667, 0.1667, 0.4231], ["Ga", 0.3333, 0.5, 0.4231], ["Ga", 0.5, 0.8333, 0.4231], ["Ga", 0.5, 0.3333, 0.4231], ["Ga", 0.6667, 0.6667, 0.4231], ["Ga", 0.8333, 1.0, 0.4231], ["Ga", 0.6667, 0.1667, 0.4231], ["Ga", 0.8333, 0.5, 0.4231], ["Ga", 0.0, 0.8333, 0.4231], ["Ga", 1.0, 0.3333, 0.4231], ["N", 0.0, 0.5, 0.4097], ["N", 0.1667, 0.8333, 0.4097], ["N", 0.0, 0.0, 0.4097], ["N", 0.1667, 0.3333, 0.4097], ["N", 0.3333, 0.6667, 0.4097], ["N", 0.3333, 0.1667, 0.4097], ["N", 0.5, 0.5, 0.4097], ["N", 0.6667, 0.8333, 0.4097], ["N", 0.5, 0.0, 0.4097], ["N", 0.6667, 0.3333, 0.4097], ["N", 0.8333, 0.6667, 0.4097], ["N", 0.8333, 0.1667, 0.4097], ["Ga", 0.0, 0.5, 0.3688], ["Ga", 0.1667, 0.8333, 0.3688], ["Ga", 0.0, 0.0, 0.3688], ["Ga", 0.1667, 0.3333, 0.3688], ["Ga", 0.3333, 0.6667, 0.3688], ["Ga", 0.3333, 0.1667, 0.3688], ["Ga", 0.5, 0.5, 0.3688], ["Ga", 0.6667, 0.8333, 0.3688], ["Ga", 0.5, 0.0, 0.3688], ["Ga", 0.6667, 0.3333, 0.3688], ["Ga", 0.8333, 0.6667, 0.3688], ["Ga", 0.8333, 0.1667, 0.3688], ["N", 0.1667, 0.6667, 0.3555], ["N", 0.3333, 1.0, 0.3555], ["N", 0.1667, 0.1667, 0.3555], ["N", 0.3333, 0.5, 0.3555], ["N", 0.5, 0.8333, 0.3555], ["N", 0.5, 0.3333, 0.3555], ["N", 0.6667, 0.6667, 0.3555], ["N", 0.8333, 1.0, 0.3555], ["N", 0.6667, 0.1667, 0.3555], ["N", 0.8333, 0.5, 0.3555], ["N", 0.0, 0.8333, 0.3555], ["N", 1.0, 0.3333, 0.3555], ["H", 0.3333, 1.0, 0.3342], ["H", 0.1667, 0.1667, 0.3342], ["H", 0.3333, 0.5, 0.3342], ["H", 0.5, 0.8333, 0.3342], ["H", 0.6667, 0.6667, 0.3342], ["H", 0.6667, 0.1667, 0.3342], ["H", 0.8333, 0.5, 0.3342], ["H", 0.0, 0.8333, 0.3342], ["H", 1.0, 0.3333, 0.3342], ["Ga", 0.0001, 0.5003, 0.9969], ["Ga", 0.1625, 0.8272, 0.0023], ["Ga", 0.0008, 0.9964, 0.0004], ["Ga", 0.1655, 0.3334, 0.9987], ["Ga", 0.3324, 0.6691, 0.998], ["Ga", 0.331, 0.1648, 0.009], ["Ga", 0.4946, 0.4983, 0.9983], ["Ga", 0.6614, 0.8293, 0.0027], ["Ga", 0.5037, 0.0009, 0.0004], ["Ga", 0.6709, 0.3338, 0.9986], ["Ga", 0.8345, 0.6674, 0.0025], ["Ga", 0.833, 0.1667, 0.9981], ["N", 0.1648, 0.6624, 0.0134], ["N", 0.3333, 0.9974, 0.0133], ["N", 0.1642, 0.1663, 0.0139], ["N", 0.3312, 0.5007, 0.0123], ["N", 0.4953, 0.8324, 0.0144], ["N", 0.5006, 0.333, 0.0126], ["N", 0.6621, 0.6614, 0.0136], ["N", 0.8341, 0.9994, 0.0123], ["N", 0.669, 0.1678, 0.0131], ["N", 0.8339, 0.4991, 0.013], ["N", 0.0014, 0.8346, 0.0154], ["N", 0.9981, 0.3316, 0.0119], ["Ga", 0.1662, 0.6644, 0.0539], ["Ga", 0.3337, 0.9974, 0.0553], ["Ga", 0.164, 0.1671, 0.0553], ["Ga", 0.3331, 0.5006, 0.0534], ["Ga", 0.4983, 0.8323, 0.0546], ["Ga", 0.5033, 0.3364, 0.0547], ["Ga", 0.6658, 0.6656, 0.0544], ["Ga", 0.8335, 0.0008, 0.0539], ["Ga", 0.6678, 0.1672, 0.0539], ["Ga", 0.8345, 0.4996, 0.0539], ["Ga", 0.0002, 0.8337, 0.0553], ["Ga", 0.9994, 0.3335, 0.0532], ["N", 0.0, 0.5, 0.0676], ["N", 0.1667, 0.8333, 0.0676], ["N", 0.0, 0.0, 0.0676], ["N", 0.1667, 0.3333, 0.0676], ["N", 0.3333, 0.6667, 0.0676], ["N", 0.3333, 0.1667, 0.0676], ["N", 0.5, 0.5, 0.0676], ["N", 0.6667, 0.8333, 0.0676], ["N", 0.5, 0.0, 0.0676], ["N", 0.6667, 0.3333, 0.0676], ["N", 0.8333, 0.6667, 0.0676], ["N", 0.8333, 0.1667, 0.0676], ["Ga", 0.0, 0.5, 0.1084], ["Ga", 0.1667, 0.8333, 0.1084], ["Ga", 0.0, 0.0, 0.1084], ["Ga", 0.1667, 0.3333, 0.1084], ["Ga", 0.3333, 0.6667, 0.1084], ["Ga", 0.3333, 0.1667, 0.1084], ["Ga", 0.5, 0.5, 0.1084], ["Ga", 0.6667, 0.8333, 0.1084], ["Ga", 0.5, 0.0, 0.1084], ["Ga", 0.6667, 0.3333, 0.1084], ["Ga", 0.8333, 0.6667, 0.1084], ["Ga", 0.8333, 0.1667, 0.1084], ["N", 0.1667, 0.6667, 0.1218], ["N", 0.3333, 1.0, 0.1218], ["N", 0.1667, 0.1667, 0.1218], ["N", 0.3333, 0.5, 0.1218], ["N", 0.5, 0.8333, 0.1218], ["N", 0.5, 0.3333, 0.1218], ["N", 0.6667, 0.6667, 0.1218], ["N", 0.8333, 1.0, 0.1218], ["N", 0.6667, 0.1667, 0.1218], ["N", 0.8333, 0.5, 0.1218], ["N", 0.0, 0.8333, 0.1218], ["N", 1.0, 0.3333, 0.1218], ["Ga", 0.1667, 0.6667, 0.1627], ["Ga", 0.3333, 1.0, 0.1627], ["Ga", 0.1667, 0.1667, 0.1627], ["Ga", 0.3333, 0.5, 0.1627], ["Ga", 0.5, 0.8333, 0.1627], ["Ga", 0.5, 0.3333, 0.1627], ["Ga", 0.6667, 0.6667, 0.1627], ["Ga", 0.8333, 1.0, 0.1627], ["Ga", 0.6667, 0.1667, 0.1627], ["Ga", 0.8333, 0.5, 0.1627], ["Ga", 0.0, 0.8333, 0.1627], ["Ga", 1.0, 0.3333, 0.1627], ["N", 0.0, 0.5, 0.176], ["N", 0.1667, 0.8333, 0.176], ["N", 0.0, 0.0, 0.176], ["N", 0.1667, 0.3333, 0.176], ["N", 0.3333, 0.6667, 0.176], ["N", 0.3333, 0.1667, 0.176], ["N", 0.5, 0.5, 0.176], ["N", 0.6667, 0.8333, 0.176], ["N", 0.5, 0.0, 0.176], ["N", 0.6667, 0.3333, 0.176], ["N", 0.8333, 0.6667, 0.176], ["N", 0.8333, 0.1667, 0.176], ["Ga", 0.0, 0.5, 0.2169], ["Ga", 0.1667, 0.8333, 0.2169], ["Ga", 0.0, 0.0, 0.2169], ["Ga", 0.1667, 0.3333, 0.2169], ["Ga", 0.3333, 0.6667, 0.2169], ["Ga", 0.3333, 0.1667, 0.2169], ["Ga", 0.5, 0.5, 0.2169], ["Ga", 0.6667, 0.8333, 0.2169], ["Ga", 0.5, 0.0, 0.2169], ["Ga", 0.6667, 0.3333, 0.2169], ["Ga", 0.8333, 0.6667, 0.2169], ["Ga", 0.8333, 0.1667, 0.2169], ["N", 0.1667, 0.6667, 0.2302], ["N", 0.3333, 1.0, 0.2302], ["N", 0.1667, 0.1667, 0.2302], ["N", 0.3333, 0.5, 0.2302], ["N", 0.5, 0.8333, 0.2302], ["N", 0.5, 0.3333, 0.2302], ["N", 0.6667, 0.6667, 0.2302], ["N", 0.8333, 1.0, 0.2302], ["N", 0.6667, 0.1667, 0.2302], ["N", 0.8333, 0.5, 0.2302], ["N", 0.0, 0.8333, 0.2302], ["N", 1.0, 0.3333, 0.2302], ["H", 0.3333, 1.0, 0.2515], ["H", 0.1667, 0.1667, 0.2515], ["H", 0.3333, 0.5, 0.2515], ["H", 0.5, 0.8333, 0.2515], ["H", 0.6667, 0.6667, 0.2515], ["H", 0.6667, 0.1667, 0.2515], ["H", 0.8333, 0.5, 0.2515], ["H", 0.0, 0.8333, 0.2515], ["H", 1.0, 0.3333, 0.2515], ["O", 0.516, 0.4603, 0.6241], ["La", 0.1891, 0.4176, 0.7241], ["O", 0.3631, 0.095, 0.7288], ["La", 0.3907, 0.5305, 0.6532], ["O", 0.4476, 0.1495, 0.8923], ["La", 0.1876, 0.1602, 0.6574], ["O", 0.889, 0.4894, 0.8732], ["O", 0.1119, 0.16, 0.7293], ["O", 0.0274, 0.1961, 0.818], ["O", 0.9762, 0.0641, 0.8722], ["O", 0.2402, 0.9897, 0.6738], ["O", 0.8296, 0.4249, 0.7706], ["La", 0.174, 0.6343, 0.7817], ["O", 0.4633, 0.631, 0.8104], ["O", 0.6264, 0.3414, 0.7241], ["O", 0.4841, 0.4832, 0.9598], ["La", 0.0037, 0.148, 0.9288], ["La", 0.5805, 0.2938, 0.6396], ["O", 0.1575, 0.9261, 0.9142], ["O", 0.0096, 0.675, 0.6795], ["O", 0.3602, 0.8373, 0.6677], ["Ti", 0.4866, 0.2123, 0.702], ["O", 0.8484, 0.6427, 0.6249], ["O", 0.3528, 0.8338, 0.7599], ["O", 0.0169, 0.7111, 0.7945], ["Ti", 0.5906, 0.7388, 0.7089], ["O", 0.7718, 0.1549, 0.8817], ["O", 0.5139, 0.0956, 0.8004], ["La", 0.5726, 0.2861, 0.7725], ["O", 0.6029, 0.9072, 0.7079], ["O", 0.6184, 0.4481, 0.9106], ["O", 0.5663, 0.1489, 0.6777], ["O", 0.3397, 0.1403, 0.6248], ["Ti", 0.3053, 0.9317, 0.6449], ["Ti", 0.1911, 0.0777, 0.7475], ["La", 0.9629, 0.2904, 0.6548], ["O", 0.8165, 0.1464, 0.958], ["O", 0.5163, 0.0048, 0.9619], ["O", 0.6254, 0.817, 0.9648], ["Ti", 0.6613, 0.9707, 0.9446], ["O", 0.1835, 0.3618, 0.6782], ["La", 0.8541, 0.8315, 0.6541], ["Ti", 0.6366, 0.6507, 0.813], ["O", 0.7958, 0.2806, 0.8266], ["O", 0.2794, 0.4314, 0.8533], ["O", 0.3865, 0.6791, 0.6237], ["O", 0.2299, 0.6942, 0.8932], ["La", 0.3329, 0.8617, 0.9301], ["O", 0.0404, 0.3573, 0.9093], ["La", 0.3393, 0.6705, 0.8525], ["La", 0.6074, 0.9433, 0.6541], ["La", 0.5965, 0.1351, 0.8555], ["O", 0.9935, 0.4928, 0.959], ["O", 0.0686, 0.9863, 0.7803], ["Ti", 0.0188, 0.8382, 0.9445], ["O", 0.0183, 0.9974, 0.6254], ["O", 0.1007, 0.9037, 0.8455], ["O", 0.6202, 0.4778, 0.8068], ["La", 0.2221, 0.1052, 0.8776], ["O", 0.8265, 0.4227, 0.662], ["O", 0.1682, 0.32, 0.6251], ["O", 0.4159, 0.593, 0.7144], ["O", 0.1632, 0.3135, 0.9608], ["La", 0.7135, 0.9065, 0.8793], ["O", 0.0316, 0.9953, 0.9617], ["O", 0.7573, 0.0623, 0.7669], ["O", 0.1088, 0.5944, 0.7309], ["O", 0.3156, 0.803, 0.818], ["O", 0.8762, 0.0449, 0.6736], ["La", 0.9916, 0.3129, 0.8607], ["O", 0.3235, 0.6783, 0.9596], ["La", 0.2613, 0.8334, 0.7127], ["O", 0.7869, 0.1598, 0.6241], ["O", 0.4833, 0.0132, 0.6236], ["La", 0.9109, 0.269, 0.786], ["La", 0.8467, 0.0521, 0.7217], ["O", 0.7057, 0.8462, 0.6234], ["La", 0.5426, 0.9035, 0.7902], ["O", 0.082, 0.5157, 0.8268], ["La", 0.4601, 0.2709, 0.9367], ["La", 0.27, 0.3408, 0.808], ["La", 0.9435, 0.961, 0.8248], ["La", 0.8672, 0.5153, 0.8236], ["O", 0.1013, 0.8927, 0.7328], ["O", 0.5843, 0.9219, 0.8424], ["O", 0.9017, 0.727, 0.9142], ["La", 0.0395, 0.7232, 0.8799], ["O", 0.6658, 0.3308, 0.9604], ["O", 0.4398, 0.3057, 0.6766], ["O", 0.5111, 0.6431, 0.8927], ["O", 0.0296, 0.5024, 0.6247], ["O", 0.6133, 0.7207, 0.6722], ["Ti", 0.9593, 0.594, 0.6458], ["La", 0.6732, 0.6618, 0.9341], ["La", 0.9108, 0.7613, 0.7593], ["O", 0.309, 0.312, 0.9068], ["O", 0.7595, 0.792, 0.791], ["La", 0.8781, 0.4655, 0.7136], ["O", 0.7636, 0.7885, 0.7248], ["O", 0.5574, 0.9232, 0.9126], ["La", 0.8438, 0.3925, 0.9259], ["O", 0.153, 0.8044, 0.6248], ["O", 0.1505, 0.8179, 0.9636], ["O", 0.9319, 0.2965, 0.7108], ["O", 0.8562, 0.7056, 0.9652], ["O", 0.3303, 0.1878, 0.8351], ["La", 0.4916, 0.4504, 0.8731], ["O", 0.1563, 0.4069, 0.7735], ["La", 0.2637, 0.9766, 0.8072], ["O", 0.3246, 0.2084, 0.7737], ["O", 0.7945, 0.9363, 0.9244], ["O", 0.7297, 0.7151, 0.8459], ["La", 0.2666, 0.498, 0.9291]]}, "structure_after_r2scan": {"lattice_angstrom": [[9.567, 5.524, 0.0], [-9.567, 5.524, 0.0], [0.0, 0.0, 47.903]], "sites_fractional": [["Ga", 0.0077, 0.4992, 0.5861], ["Ga", 0.161, 0.8259, 0.5858], ["Ga", 0.0002, 1.0, 0.5882], ["Ga", 0.1669, 0.3306, 0.5869], ["Ga", 0.3386, 0.6684, 0.5868], ["Ga", 0.3273, 0.1576, 0.5865], ["Ga", 0.501, 0.4963, 0.5862], ["Ga", 0.6689, 0.8349, 0.5871], ["Ga", 0.4942, 0.9978, 0.5855], ["Ga", 0.6697, 0.3318, 0.5744], ["Ga", 0.8312, 0.6659, 0.5854], ["Ga", 0.8275, 0.1634, 0.5876], ["N", 0.1699, 0.6651, 0.5722], ["N", 0.3269, 0.9934, 0.572], ["N", 0.1666, 0.1641, 0.5727], ["N", 0.3347, 0.4977, 0.5728], ["N", 0.504, 0.837, 0.5725], ["N", 0.4975, 0.3263, 0.5718], ["N", 0.6656, 0.6651, 0.5727], ["N", 0.8358, 0.0023, 0.5731], ["N", 0.6628, 0.1612, 0.571], ["N", 0.8383, 0.5011, 0.5722], ["N", 0.9974, 0.8315, 0.5728], ["N", 0.9975, 0.3291, 0.5731], ["Ga", 0.1682, 0.6672, 0.5318], ["Ga", 0.3322, 0.999, 0.5317], ["Ga", 0.1658, 0.1661, 0.5322], ["Ga", 0.3328, 0.4998, 0.5323], ["Ga", 0.5007, 0.8334, 0.532], ["Ga", 0.4959, 0.3323, 0.5306], ["Ga", 0.6663, 0.6672, 0.532], ["Ga", 0.8342, 0.0002, 0.5325], ["Ga", 0.6664, 0.1621, 0.5302], ["Ga", 0.8378, 0.504, 0.5305], ["Ga", 0.0005, 0.8346, 0.5321], ["Ga", 0.9998, 0.3323, 0.5323], ["N", 0.0, 0.5, 0.5181], ["N", 0.1667, 0.8333, 0.5181], ["N", 0.0, 0.0, 0.5181], ["N", 0.1667, 0.3333, 0.5181], ["N", 0.3333, 0.6667, 0.5181], ["N", 0.3333, 0.1667, 0.5181], ["N", 0.5, 0.5, 0.5181], ["N", 0.6667, 0.8333, 0.5181], ["N", 0.5, 0.0, 0.5181], ["N", 0.6667, 0.3333, 0.5181], ["N", 0.8333, 0.6667, 0.5181], ["N", 0.8333, 0.1667, 0.5181], ["Ga", 0.0, 0.5, 0.4773], ["Ga", 0.1667, 0.8333, 0.4773], ["Ga", 0.0, 0.0, 0.4773], ["Ga", 0.1667, 0.3333, 0.4773], ["Ga", 0.3333, 0.6667, 0.4773], ["Ga", 0.3333, 0.1667, 0.4773], ["Ga", 0.5, 0.5, 0.4773], ["Ga", 0.6667, 0.8333, 0.4773], ["Ga", 0.5, 0.0, 0.4773], ["Ga", 0.6667, 0.3333, 0.4773], ["Ga", 0.8333, 0.6667, 0.4773], ["Ga", 0.8333, 0.1667, 0.4773], ["N", 0.1667, 0.6667, 0.4639], ["N", 0.3333, 1.0, 0.4639], ["N", 0.1667, 0.1667, 0.4639], ["N", 0.3333, 0.5, 0.4639], ["N", 0.5, 0.8333, 0.4639], ["N", 0.5, 0.3333, 0.4639], ["N", 0.6667, 0.6667, 0.4639], ["N", 0.8333, 1.0, 0.4639], ["N", 0.6667, 0.1667, 0.4639], ["N", 0.8333, 0.5, 0.4639], ["N", 0.0, 0.8333, 0.4639], ["N", 1.0, 0.3333, 0.4639], ["Ga", 0.1667, 0.6667, 0.4231], ["Ga", 0.3333, 1.0, 0.4231], ["Ga", 0.1667, 0.1667, 0.4231], ["Ga", 0.3333, 0.5, 0.4231], ["Ga", 0.5, 0.8333, 0.4231], ["Ga", 0.5, 0.3333, 0.4231], ["Ga", 0.6667, 0.6667, 0.4231], ["Ga", 0.8333, 1.0, 0.4231], ["Ga", 0.6667, 0.1667, 0.4231], ["Ga", 0.8333, 0.5, 0.4231], ["Ga", 0.0, 0.8333, 0.4231], ["Ga", 1.0, 0.3333, 0.4231], ["N", 0.0, 0.5, 0.4097], ["N", 0.1667, 0.8333, 0.4097], ["N", 0.0, 0.0, 0.4097], ["N", 0.1667, 0.3333, 0.4097], ["N", 0.3333, 0.6667, 0.4097], ["N", 0.3333, 0.1667, 0.4097], ["N", 0.5, 0.5, 0.4097], ["N", 0.6667, 0.8333, 0.4097], ["N", 0.5, 0.0, 0.4097], ["N", 0.6667, 0.3333, 0.4097], ["N", 0.8333, 0.6667, 0.4097], ["N", 0.8333, 0.1667, 0.4097], ["Ga", 0.0, 0.5, 0.3688], ["Ga", 0.1667, 0.8333, 0.3688], ["Ga", 0.0, 0.0, 0.3688], ["Ga", 0.1667, 0.3333, 0.3688], ["Ga", 0.3333, 0.6667, 0.3688], ["Ga", 0.3333, 0.1667, 0.3688], ["Ga", 0.5, 0.5, 0.3688], ["Ga", 0.6667, 0.8333, 0.3688], ["Ga", 0.5, 0.0, 0.3688], ["Ga", 0.6667, 0.3333, 0.3688], ["Ga", 0.8333, 0.6667, 0.3688], ["Ga", 0.8333, 0.1667, 0.3688], ["N", 0.1667, 0.6667, 0.3555], ["N", 0.3333, 1.0, 0.3555], ["N", 0.1667, 0.1667, 0.3555], ["N", 0.3333, 0.5, 0.3555], ["N", 0.5, 0.8333, 0.3555], ["N", 0.5, 0.3333, 0.3555], ["N", 0.6667, 0.6667, 0.3555], ["N", 0.8333, 1.0, 0.3555], ["N", 0.6667, 0.1667, 0.3555], ["N", 0.8333, 0.5, 0.3555], ["N", 0.0, 0.8333, 0.3555], ["N", 1.0, 0.3333, 0.3555], ["H", 0.3333, 1.0, 0.3342], ["H", 0.1667, 0.1667, 0.3342], ["H", 0.3333, 0.5, 0.3342], ["H", 0.5, 0.8333, 0.3342], ["H", 0.6667, 0.6667, 0.3342], ["H", 0.6667, 0.1667, 0.3342], ["H", 0.8333, 0.5, 0.3342], ["H", 0.0, 0.8333, 0.3342], ["H", 1.0, 0.3333, 0.3342], ["Ga", 0.0028, 0.5042, 0.9975], ["Ga", 0.1657, 0.831, 0.0015], ["Ga", 0.0015, 0.9991, 0.0002], ["Ga", 0.1694, 0.3386, 0.9982], ["Ga", 0.3353, 0.6747, 0.9972], ["Ga", 0.3325, 0.1678, 0.0084], ["Ga", 0.4987, 0.5047, 0.9978], ["Ga", 0.6641, 0.8322, 0.0025], ["Ga", 0.5067, 0.0037, 0.0006], ["Ga", 0.6739, 0.3377, 0.9975], ["Ga", 0.8359, 0.6714, 0.0019], ["Ga", 0.8358, 0.1693, 0.9987], ["N", 0.168, 0.6674, 0.0134], ["N", 0.336, 0.001, 0.0133], ["N", 0.166, 0.1696, 0.0138], ["N", 0.3345, 0.5056, 0.0122], ["N", 0.4988, 0.8357, 0.0145], ["N", 0.5025, 0.3365, 0.0121], ["N", 0.6647, 0.6653, 0.0139], ["N", 0.8355, 0.0016, 0.013], ["N", 0.6718, 0.1723, 0.0132], ["N", 0.8354, 0.503, 0.013], ["N", 0.0044, 0.8376, 0.0151], ["N", 0.0012, 0.335, 0.0122], ["Ga", 0.1668, 0.6653, 0.0537], ["Ga", 0.3338, 0.9978, 0.055], ["Ga", 0.1641, 0.1675, 0.0549], ["Ga", 0.3335, 0.5015, 0.053], ["Ga", 0.4985, 0.8325, 0.0544], ["Ga", 0.5036, 0.337, 0.0541], ["Ga", 0.6661, 0.6661, 0.0543], ["Ga", 0.8336, 0.0008, 0.0539], ["Ga", 0.6682, 0.1681, 0.0537], ["Ga", 0.8345, 0.5002, 0.0535], ["Ga", 0.0004, 0.8339, 0.0548], ["Ga", 1.0, 0.3339, 0.0531], ["N", 0.0, 0.5, 0.0676], ["N", 0.1667, 0.8333, 0.0676], ["N", 0.0, 0.0, 0.0676], ["N", 0.1667, 0.3333, 0.0676], ["N", 0.3333, 0.6667, 0.0676], ["N", 0.3333, 0.1667, 0.0676], ["N", 0.5, 0.5, 0.0676], ["N", 0.6667, 0.8333, 0.0676], ["N", 0.5, 0.0, 0.0676], ["N", 0.6667, 0.3333, 0.0676], ["N", 0.8333, 0.6667, 0.0676], ["N", 0.8333, 0.1667, 0.0676], ["Ga", 0.0, 0.5, 0.1084], ["Ga", 0.1667, 0.8333, 0.1084], ["Ga", 0.0, 0.0, 0.1084], ["Ga", 0.1667, 0.3333, 0.1084], ["Ga", 0.3333, 0.6667, 0.1084], ["Ga", 0.3333, 0.1667, 0.1084], ["Ga", 0.5, 0.5, 0.1084], ["Ga", 0.6667, 0.8333, 0.1084], ["Ga", 0.5, 0.0, 0.1084], ["Ga", 0.6667, 0.3333, 0.1084], ["Ga", 0.8333, 0.6667, 0.1084], ["Ga", 0.8333, 0.1667, 0.1084], ["N", 0.1667, 0.6667, 0.1218], ["N", 0.3333, 1.0, 0.1218], ["N", 0.1667, 0.1667, 0.1218], ["N", 0.3333, 0.5, 0.1218], ["N", 0.5, 0.8333, 0.1218], ["N", 0.5, 0.3333, 0.1218], ["N", 0.6667, 0.6667, 0.1218], ["N", 0.8333, 1.0, 0.1218], ["N", 0.6667, 0.1667, 0.1218], ["N", 0.8333, 0.5, 0.1218], ["N", 0.0, 0.8333, 0.1218], ["N", 1.0, 0.3333, 0.1218], ["Ga", 0.1667, 0.6667, 0.1627], ["Ga", 0.3333, 1.0, 0.1627], ["Ga", 0.1667, 0.1667, 0.1627], ["Ga", 0.3333, 0.5, 0.1627], ["Ga", 0.5, 0.8333, 0.1627], ["Ga", 0.5, 0.3333, 0.1627], ["Ga", 0.6667, 0.6667, 0.1627], ["Ga", 0.8333, 1.0, 0.1627], ["Ga", 0.6667, 0.1667, 0.1627], ["Ga", 0.8333, 0.5, 0.1627], ["Ga", 0.0, 0.8333, 0.1627], ["Ga", 1.0, 0.3333, 0.1627], ["N", 0.0, 0.5, 0.176], ["N", 0.1667, 0.8333, 0.176], ["N", 0.0, 0.0, 0.176], ["N", 0.1667, 0.3333, 0.176], ["N", 0.3333, 0.6667, 0.176], ["N", 0.3333, 0.1667, 0.176], ["N", 0.5, 0.5, 0.176], ["N", 0.6667, 0.8333, 0.176], ["N", 0.5, 0.0, 0.176], ["N", 0.6667, 0.3333, 0.176], ["N", 0.8333, 0.6667, 0.176], ["N", 0.8333, 0.1667, 0.176], ["Ga", 0.0, 0.5, 0.2169], ["Ga", 0.1667, 0.8333, 0.2169], ["Ga", 0.0, 0.0, 0.2169], ["Ga", 0.1667, 0.3333, 0.2169], ["Ga", 0.3333, 0.6667, 0.2169], ["Ga", 0.3333, 0.1667, 0.2169], ["Ga", 0.5, 0.5, 0.2169], ["Ga", 0.6667, 0.8333, 0.2169], ["Ga", 0.5, 0.0, 0.2169], ["Ga", 0.6667, 0.3333, 0.2169], ["Ga", 0.8333, 0.6667, 0.2169], ["Ga", 0.8333, 0.1667, 0.2169], ["N", 0.1667, 0.6667, 0.2302], ["N", 0.3333, 1.0, 0.2302], ["N", 0.1667, 0.1667, 0.2302], ["N", 0.3333, 0.5, 0.2302], ["N", 0.5, 0.8333, 0.2302], ["N", 0.5, 0.3333, 0.2302], ["N", 0.6667, 0.6667, 0.2302], ["N", 0.8333, 1.0, 0.2302], ["N", 0.6667, 0.1667, 0.2302], ["N", 0.8333, 0.5, 0.2302], ["N", 0.0, 0.8333, 0.2302], ["N", 1.0, 0.3333, 0.2302], ["H", 0.3333, 1.0, 0.2515], ["H", 0.1667, 0.1667, 0.2515], ["H", 0.3333, 0.5, 0.2515], ["H", 0.5, 0.8333, 0.2515], ["H", 0.6667, 0.6667, 0.2515], ["H", 0.6667, 0.1667, 0.2515], ["H", 0.8333, 0.5, 0.2515], ["H", 0.0, 0.8333, 0.2515], ["H", 1.0, 0.3333, 0.2515], ["O", 0.5133, 0.4641, 0.6232], ["La", 0.1907, 0.4423, 0.7234], ["O", 0.3578, 0.1236, 0.7284], ["La", 0.3928, 0.5394, 0.6517], ["O", 0.4202, 0.1188, 0.8977], ["La", 0.1819, 0.1697, 0.6579], ["O", 0.9144, 0.5206, 0.8708], ["O", 0.1063, 0.1823, 0.7289], ["O", 0.0256, 0.2197, 0.8181], ["O", 0.9787, 0.0969, 0.8734], ["O", 0.2289, 0.9968, 0.6735], ["O", 0.8582, 0.4727, 0.766], ["La", 0.1538, 0.644, 0.7803], ["O", 0.4518, 0.649, 0.8077], ["O", 0.6275, 0.3653, 0.7259], ["O", 0.4987, 0.5024, 0.9594], ["La", 0.0131, 0.1639, 0.9292], ["La", 0.5761, 0.2983, 0.6405], ["O", 0.1353, 0.9437, 0.9135], ["O", 0.9708, 0.6992, 0.6772], ["O", 0.3556, 0.8512, 0.6684], ["Ti", 0.4895, 0.2404, 0.7034], ["O", 0.8354, 0.6513, 0.6243], ["O", 0.3321, 0.8621, 0.7631], ["O", 0.013, 0.7435, 0.7953], ["Ti", 0.5859, 0.759, 0.7114], ["O", 0.7646, 0.1805, 0.8735], ["O", 0.4892, 0.0961, 0.8013], ["La", 0.5748, 0.3015, 0.7756], ["O", 0.5916, 0.925, 0.7094], ["O", 0.6225, 0.4582, 0.9075], ["O", 0.5611, 0.164, 0.6797], ["O", 0.3321, 0.1427, 0.6251], ["Ti", 0.2971, 0.9404, 0.645], ["Ti", 0.1848, 0.1021, 0.7481], ["La", 0.9613, 0.3085, 0.6552], ["O", 0.8242, 0.145, 0.9596], ["O", 0.5252, 0.0115, 0.9625], ["O", 0.6348, 0.8237, 0.9646], ["Ti", 0.6693, 0.9792, 0.9451], ["O", 0.1897, 0.3829, 0.6777], ["La", 0.8459, 0.8398, 0.6569], ["Ti", 0.6277, 0.6754, 0.8095], ["O", 0.7376, 0.3126, 0.8186], ["O", 0.2738, 0.4637, 0.852], ["O", 0.373, 0.6826, 0.6236], ["O", 0.2434, 0.7271, 0.893], ["La", 0.3509, 0.9069, 0.927], ["O", 0.0386, 0.3744, 0.9097], ["La", 0.367, 0.7101, 0.8536], ["La", 0.6021, 0.9548, 0.6554], ["La", 0.5722, 0.1532, 0.8514], ["O", 0.003, 0.5079, 0.9601], ["O", 0.0551, 0.0128, 0.7797], ["Ti", 0.0222, 0.8443, 0.9443], ["O", 0.0107, 0.999, 0.6263], ["O", 0.0991, 0.9403, 0.8437], ["O", 0.6297, 0.5186, 0.7983], ["La", 0.2229, 0.1295, 0.8769], ["O", 0.8204, 0.4343, 0.6616], ["O", 0.1649, 0.3252, 0.6248], ["O", 0.4264, 0.6184, 0.7251], ["O", 0.1765, 0.3272, 0.9605], ["La", 0.7251, 0.9536, 0.8781], ["O", 0.028, 0.0014, 0.962], ["O", 0.7348, 0.0971, 0.765], ["O", 0.1195, 0.623, 0.7274], ["O", 0.2809, 0.8017, 0.8221], ["O", 0.8698, 0.0595, 0.6741], ["La", 0.9989, 0.3453, 0.8614], ["O", 0.3318, 0.6937, 0.9595], ["La", 0.2714, 0.8667, 0.7143], ["O", 0.785, 0.1731, 0.6243], ["O", 0.4799, 0.0209, 0.6237], ["La", 0.9045, 0.2974, 0.7871], ["La", 0.8389, 0.0798, 0.7222], ["O", 0.6935, 0.8487, 0.6246], ["La", 0.5366, 0.9212, 0.7881], ["O", 0.0328, 0.4957, 0.8189], ["La", 0.4662, 0.2913, 0.9355], ["La", 0.2677, 0.3705, 0.8067], ["La", 0.9365, 0.987, 0.8235], ["La", 0.8558, 0.5469, 0.8234], ["O", 0.1026, 0.9156, 0.735], ["O", 0.5769, 0.9378, 0.8396], ["O", 0.9163, 0.6983, 0.9166], ["La", 0.0573, 0.7525, 0.8781], ["O", 0.673, 0.3441, 0.9595], ["O", 0.4397, 0.3252, 0.6765], ["O", 0.5016, 0.6562, 0.8951], ["O", 0.0211, 0.5122, 0.6245], ["O", 0.5984, 0.7301, 0.6744], ["Ti", 0.9457, 0.6063, 0.6451], ["La", 0.6787, 0.6773, 0.9317], ["La", 0.9011, 0.7832, 0.7591], ["O", 0.3119, 0.3278, 0.906], ["O", 0.7487, 0.8291, 0.7898], ["La", 0.8773, 0.4902, 0.7145], ["O", 0.7658, 0.8206, 0.7241], ["O", 0.5722, 0.9516, 0.9124], ["La", 0.8594, 0.4463, 0.925], ["O", 0.1477, 0.8089, 0.6247], ["O", 0.1634, 0.8402, 0.9628], ["O", 0.9325, 0.3212, 0.7088], ["O", 0.8533, 0.7161, 0.9651], ["O", 0.3853, 0.2555, 0.8422], ["La", 0.4918, 0.4753, 0.8707], ["O", 0.1499, 0.4237, 0.7721], ["La", 0.2446, 0.9731, 0.804], ["O", 0.3206, 0.223, 0.7759], ["O", 0.7993, 0.9436, 0.9228], ["O", 0.7058, 0.7172, 0.8441], ["La", 0.2713, 0.5233, 0.928]]}, "definitions": "The barrier for holes is the channel's valence edge less the insulator's, and that for electrons is the insulator's conduction edge less the channel's. By our own rule, the glass's valence edge passes over one filled level for every 20 anions, which in oxides usually puts it 0.2 to 0.7 eV under the highest, and with nitrogen can put it further. Its conduction edge passes over up to as many empty levels that are spread over fewer than ten atoms.", "run_times": ["r²SCAN and HSE06 on the channel's crystal (4 atoms): 11 s on 16 vCPUs (Intel Xeon).", "melt, quench and vibrations of the glass with PET-MAD, 6 runs (91 atoms): 893 to 1,368 s each on 4 vCPUs (AMD EPYC, Intel Xeon).", "r²SCAN relaxation of the glass in the DFT code, 6 runs (91 atoms): 183 to 804 s each on 16 vCPUs (AMD EPYC, Intel Xeon).", "levels of the glass in the DFT code, once with HSE06 and twice with dielectric-dependent PBE0, 6 runs (91 atoms): 216 to 385 s each on 16 vCPUs (AMD EPYC).", "melt and quench of the insulator on the channel with PET-MAD, 10 runs (281 atoms): 567 to 2,138 s each on 16 vCPUs (AMD EPYC, Intel Xeon).", "r²SCAN relaxation of the stack in the DFT code, 10 runs (371 atoms): 647 to 1,999 s each on 16 vCPUs (AMD EPYC, Intel Xeon)."]}